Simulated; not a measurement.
{"formula": "Bi2ZnZrO6", "space_group": "R3", "property": "band gap", "method": {"name": "HSE06, without phonons or spin–orbit coupling, but for the values that name the coupling", "program": "dft", "known_error": "In our tests on 56 compounds of Tl, Pb or Bi, HSE06 without spin–orbit coupling missed the measured gap by 0.5 eV on average, and was usually too wide."}, "notes": ["HSE06's band edges were sought on its k-mesh, at points where the ground state's bands lie at or near their edges, and where its own levels pointed to a narrower gap. So a place that symmetry doesn't fix is usually taken from those bands, and is only rough.", "The change that spin–orbit coupling makes to the gap is from HSE06 made self-consistent with it.", "In our tests on 16 gaps under 4 eV, HSE06 with the coupling was 0.2 eV narrower than measured on average, and it can be 1 eV narrower in an ionic crystal.", "Coordinates of k are in the reciprocal axes of the conventional cell."], "structure": {"cell": {"a": 5.761, "c": 14.417}, "sites": [["Bi", "3a", 0, 0, 0], ["Bi", "3a", 0, 0, 0.4999], ["Zn", "3a", 0, 0, 0.2215], ["Zr", "3a", 0, 0, 0.7154], ["O", "9b", 0.0991, 0.3549, 0.7763], ["O", "9b", 0.0974, 0.7345, 0.2766]], "relaxed_in": "r²SCAN", "starting_structure": "a calculated one from the Alexandria database"}, "values": {"band_gap_eV": 4.26, "gap_type": "indirect", "valence_top_at": "near k = (0.11, 0.2, 0.76)", "conduction_bottom_at": "zone-boundary point k = (0, 0.5, 1)", "least_direct_gap_eV": 4.39, "least_direct_gap_at": "zone-boundary point k = (0, 0.5, 1)", "band_gap_with_spin_orbit_eV": 3.81, "least_direct_gap_with_spin_orbit_eV": 3.94}, "ground_state": {"method": "r²SCAN", "program": "dft", "energy_above_hull_meV_per_atom": 74, "band_gap_eV": 3.47, "band_gap_with_spin_orbit_eV": 3.03, "magnetic_order": "none"}, "run_times": {"this_property": ["HSE06 single point with band energies, 2 runs (10 atoms): 10 s (3×3×3 k-mesh, bands at 4 k-points) and 19 s (50 k-points, bands at 3 k-points) on 16 vCPUs (AMD EPYC).", "HSE06+SOC single point with band energies (10 atoms, 3×3×3 k-mesh, bands at 4 k-points): 96 s on 16 vCPUs (AMD EPYC).", "Together these used 33 vCPU-minutes."]}}